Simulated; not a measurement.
{"formula": "Ba2RhSn", "space_group": "R3m", "property": "plasma frequency and Fermi velocity", "method": {"name": "r²SCAN+rVV10", "program": "The DFT code and BoltzTraP2 26.3.1", "known_error": "In our tests on 28 metals, its plasma frequencies missed the measured ones by 13% in the median and were mostly too high, most of all in the magnets Fe and FeSn, at 1.7 and 2.6 times the measured."}, "notes": ["BoltzTraP2 interpolated the bands from 1335 irreducible k-points. The sums over the Fermi surface are at 300 K, without spin–orbit coupling, averaged over magnetic domains. The plasma frequency is Drude's, unscreened. All electrons are taken to have one mean free path λ, which isn't calculated. Correlations that make electrons heavier are left out.", "These are the figures of the magnetic order that is given, and can change much with that order.", "The remaining notes are on the crystal's structure and ground state.", "r²SCAN+rVV10 can give a metal moments that are too large, or that the real one lacks, and can choose the wrong order."], "caution": "The crystal's structure or ground state is in some doubt; see the notes after the results.", "values": {"plasma_frequency_eV": 2.29, "rms_fermi_velocity_1e5_m_per_s": 3.11, "resistivity_times_mean_free_path_1e-16_ohm_m2": 33.9, "lowest_plasma_frequency_eV": 0.94, "highest_plasma_frequency_eV": 2.73, "resistivity_times_mean_free_path_along_best_axis_1e-16_ohm_m2": 25.1, "resistivity_times_mean_free_path_along_worst_axis_1e-16_ohm_m2": 113}, "structure": {"cell": {"a": 4.63, "c": 26.32}, "sites": [["Ba", "3a", 0, 0, 0], ["Ba", "3a", 0, 0, 0.1646], ["Rh", "3a", 0, 0, 0.4162], ["Sn", "3a", 0, 0, 0.7489]], "relaxed_in": "r²SCAN+rVV10", "starting_structure": "a calculated one from the Alexandria database"}, "ground_state": {"method": "r²SCAN+rVV10", "program": "dft", "energy_above_hull_meV_per_atom": 111, "magnetic_order": "antiferromagnetic"}, "notes_on_the_results": {"notes": ["The plasma frequency is 2.73 eV in the ab plane and 0.94 along c, with a root mean square of 2.29. On their own k-mesh, these sums have 0.85 states per eV and atom at the Fermi level.", "The resistivity times λ is 25.1 × 10⁻¹⁶ Ω m² in the ab plane and 113 along c, with a harmonic mean of 33.9.", "The remaining notes are on the crystal's structure and ground state.", "The crystal's relaxation began in space group Cm with 4 atoms in the primitive cell, and ended within 0.03 Å of the higher symmetry of space group R3m.", "Relaxing the crystal in its magnetic order failed or led to another order, so its structure is not its own minimum."]}, "run_times": {"this_property": ["r²SCAN+rVV10 single point with band energies, 8 runs (8 atoms, 270 k-points, spin-polarised): from 46 s (bands at 72 k-points) to 1.8 min (bands at 667 k-points) on 16 vCPUs (AMD EPYC), summing to 10 min.", "BoltzTraP2, band interpolation and Boltzmann transport, 4 runs (8 atoms, 12 bands): from 3 s (180 irreducible k-points) to 14 s (1,335 irreducible k-points) on 4 vCPUs (AMD EPYC), summing to 26 s.", "Together these used 2.8 vCPU-hours."]}}